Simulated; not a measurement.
{"series": "Ions by the loss of Br from GeClBrₙ, in the gas", "what_changes": "the number of Br ligands, n", "about": "These values are gathered from the members' own records, and the series may have further members that aren't given here. A pair of members is compared in the methods that have both. The methods disagree on it if two put it in opposite orders, each by more than any stated margin, and it's otherwise too close to tell if one is within that margin. Signs are counted likewise. A percentage is null where the mean size is within the margin. Agreement between methods doesn't show that they're right.", "quantities": [{"quantity": "the threshold at 0 K of dissociative attachment, with the electron on what is lost, in eV", "methods_and_checks": ["A threshold is the least energy that an electron has to bring for the parts at rest, with no barrier or resonance calculated, and a negative one means that the step gives out energy. Single points in PySCF, in a triple-zeta basis with diffuse functions (quadruple zeta for CCSD(T)), on ωB97X-D3(BJ) structures, with a shared spin–orbit shift and, unless the value is vertical, zero-point energy. A member may never have been made. Each ion has the lowest form that any start reached. Other isomers weren't searched for, and may lie lower. Thresholds of attachment aren't checked against measurements."], "members": [{"member": "e⁻ + GeClBr → GeCl + Br⁻", "ωB97M-V": 0.15, "PBE0-D3(BJ)": 0.24, "r²SCAN-D4": 0.23, "B2GP-PLYP-D3(BJ)": 0.23, "CCSD(T)": 0.15}, {"member": "e⁻ + GeClBr2 → GeClBr + Br⁻", "ωB97M-V": -1.91, "PBE0-D3(BJ)": -1.7, "r²SCAN-D4": -1.67, "B2GP-PLYP-D3(BJ)": -1.79, "CCSD(T)": -1.89}, {"member": "e⁻ + GeClBr3 → GeClBr2 + Br⁻", "ωB97M-V": -0.22, "PBE0-D3(BJ)": -0.2, "r²SCAN-D4": -0.3, "B2GP-PLYP-D3(BJ)": -0.13, "CCSD(T)": -0.13}], "agreement": {"margin": 0.05, "all methods": {"on_each_member's_sign": {"agree": 3, "disagree": 0}, "on_each_pair's_order": {"agree": 3, "disagree": 0}}, "PBE0-D3(BJ) against ωB97M-V": {"on_each_member's_sign": {"agree": 3, "disagree": 0}, "on_each_pair's_order": {"agree": 3, "disagree": 0}, "mean_difference": 0.107, "mean_absolute_difference_as_percent_of_the_mean_size": 14.0, "mean_absolute_difference_in_changes_between_members_as_percent_of_their_mean_size": 9.2}, "r²SCAN-D4 against ωB97M-V": {"on_each_member's_sign": {"agree": 3, "disagree": 0}, "on_each_pair's_order": {"agree": 3, "disagree": 0}, "mean_difference": 0.08, "mean_absolute_difference_as_percent_of_the_mean_size": 17.5, "mean_absolute_difference_in_changes_between_members_as_percent_of_their_mean_size": 15.5}, "B2GP-PLYP-D3(BJ) against ωB97M-V": {"on_each_member's_sign": {"agree": 3, "disagree": 0}, "on_each_pair's_order": {"agree": 3, "disagree": 0}, "mean_difference": 0.0967, "mean_absolute_difference_as_percent_of_the_mean_size": 12.7, "mean_absolute_difference_in_changes_between_members_as_percent_of_their_mean_size": 1.9}, "CCSD(T) against ωB97M-V": {"on_each_member's_sign": {"agree": 3, "disagree": 0}, "on_each_pair's_order": {"agree": 3, "disagree": 0}, "mean_difference": 0.0367, "mean_absolute_difference_as_percent_of_the_mean_size": 4.8, "mean_absolute_difference_in_changes_between_members_as_percent_of_their_mean_size": 4.4}}}, {"quantity": "the threshold at 0 K of dissociative ionisation, in eV", "methods_and_checks": ["A threshold is the least energy that an electron has to bring for the parts at rest, with no barrier or resonance calculated, and a negative one means that the step gives out energy. Single points in PySCF, in a triple-zeta basis with diffuse functions (quadruple zeta for CCSD(T)), on ωB97X-D3(BJ) structures, with a shared spin–orbit shift and, unless the value is vertical, zero-point energy. A member may never have been made. Each ion has the lowest form that any start reached. Other isomers weren't searched for, and may lie lower. The check that follows covers only the members that are marked as within it. On 16 measured thresholds of dissociative ionisation (of halomethanes, three hydrides and three carbonyls), ωB97M-V is off by a mean of 0.25 eV (2.1%), which passes the limit of 3% that was set beforehand, as do its trends."], "members": [{"member": "e⁻ + GeClBr → GeCl⁺ + Br + 2 e⁻", "ωB97M-V": 10.69, "PBE0-D3(BJ)": 10.92, "r²SCAN-D4": 11.04, "B2GP-PLYP-D3(BJ)": 10.81, "CCSD(T)": 10.78}, {"member": "e⁻ + GeClBr2 → GeClBr⁺ + Br + 2 e⁻", "ωB97M-V": 11.18, "PBE0-D3(BJ)": 11.33, "r²SCAN-D4": 11.39, "B2GP-PLYP-D3(BJ)": 11.26, "CCSD(T)": 11.26}, {"member": "e⁻ + GeClBr3 → GeClBr2⁺ + Br + 2 e⁻", "ωB97M-V": 11.25, "PBE0-D3(BJ)": 11.32, "r²SCAN-D4": 11.35, "B2GP-PLYP-D3(BJ)": 11.29, "CCSD(T)": 11.3}], "agreement": {"margin": 0.05, "all methods": {"on_each_member's_sign": {"agree": 3, "disagree": 0}, "on_each_pair's_order": {"agree": 2, "disagree": 0, "too_close_to_tell": 1}}, "PBE0-D3(BJ) against ωB97M-V": {"on_each_member's_sign": {"agree": 3, "disagree": 0}, "on_each_pair's_order": {"agree": 2, "disagree": 0, "too_close_to_tell": 1}, "mean_difference": 0.15, "mean_absolute_difference_as_percent_of_the_mean_size": 1.4, "mean_absolute_difference_in_changes_between_members_as_percent_of_their_mean_size": 28.6}, "r²SCAN-D4 against ωB97M-V": {"on_each_member's_sign": {"agree": 3, "disagree": 0}, "on_each_pair's_order": {"agree": 2, "disagree": 0, "too_close_to_tell": 1}, "mean_difference": 0.22, "mean_absolute_difference_as_percent_of_the_mean_size": 2.0, "mean_absolute_difference_in_changes_between_members_as_percent_of_their_mean_size": 44.6}, "B2GP-PLYP-D3(BJ) against ωB97M-V": {"on_each_member's_sign": {"agree": 3, "disagree": 0}, "on_each_pair's_order": {"agree": 2, "disagree": 0, "too_close_to_tell": 1}, "mean_difference": 0.08, "mean_absolute_difference_as_percent_of_the_mean_size": 0.7, "mean_absolute_difference_in_changes_between_members_as_percent_of_their_mean_size": 14.3}, "CCSD(T) against ωB97M-V": {"on_each_member's_sign": {"agree": 3, "disagree": 0}, "on_each_pair's_order": {"agree": 2, "disagree": 0, "too_close_to_tell": 1}, "mean_difference": 0.0733, "mean_absolute_difference_as_percent_of_the_mean_size": 0.7, "mean_absolute_difference_in_changes_between_members_as_percent_of_their_mean_size": 7.1}}}, {"quantity": "the threshold at 0 K of dissociative attachment, with the electron on what remains, in eV", "methods_and_checks": ["A threshold is the least energy that an electron has to bring for the parts at rest, with no barrier or resonance calculated, and a negative one means that the step gives out energy. Single points in PySCF, in a triple-zeta basis with diffuse functions (quadruple zeta for CCSD(T)), on ωB97X-D3(BJ) structures, with a shared spin–orbit shift and, unless the value is vertical, zero-point energy. A member may never have been made. Each ion has the lowest form that any start reached. Other isomers weren't searched for, and may lie lower. Thresholds of attachment aren't checked against measurements."], "members": [{"member": "e⁻ + GeClBr → GeCl⁻ + Br", "ωB97M-V": 2.16, "PBE0-D3(BJ)": 2.18, "r²SCAN-D4": 2.16, "B2GP-PLYP-D3(BJ)": 2.23, "CCSD(T)": 2.11}, {"member": "e⁻ + GeClBr2 → GeClBr⁻ + Br", "ωB97M-V": -0.2, "PBE0-D3(BJ)": -0.01, "r²SCAN-D4": 0.05, "B2GP-PLYP-D3(BJ)": -0.06, "CCSD(T)": -0.17}, {"member": "e⁻ + GeClBr3 → GeClBr2⁻ + Br", "ωB97M-V": -0.86, "PBE0-D3(BJ)": -0.68, "r²SCAN-D4": -0.68, "B2GP-PLYP-D3(BJ)": -0.69, "CCSD(T)": -0.73}], "agreement": {"margin": 0.05, "all methods": {"on_each_member's_sign": {"agree": 2, "disagree": 0, "too_close_to_tell": 1}, "on_each_pair's_order": {"agree": 3, "disagree": 0}}, "PBE0-D3(BJ) against ωB97M-V": {"on_each_member's_sign": {"agree": 2, "disagree": 0, "too_close_to_tell": 1}, "on_each_pair's_order": {"agree": 3, "disagree": 0}, "mean_difference": 0.13, "mean_absolute_difference_as_percent_of_the_mean_size": 12.1, "mean_absolute_difference_in_changes_between_members_as_percent_of_their_mean_size": 5.6}, "r²SCAN-D4 against ωB97M-V": {"on_each_member's_sign": {"agree": 2, "disagree": 0, "too_close_to_tell": 1}, "on_each_pair's_order": {"agree": 3, "disagree": 0}, "mean_difference": 0.143, "mean_absolute_difference_as_percent_of_the_mean_size": 13.4, "mean_absolute_difference_in_changes_between_members_as_percent_of_their_mean_size": 8.3}, "B2GP-PLYP-D3(BJ) against ωB97M-V": {"on_each_member's_sign": {"agree": 3, "disagree": 0}, "on_each_pair's_order": {"agree": 3, "disagree": 0}, "mean_difference": 0.127, "mean_absolute_difference_as_percent_of_the_mean_size": 11.8, "mean_absolute_difference_in_changes_between_members_as_percent_of_their_mean_size": 3.3}, "CCSD(T) against ωB97M-V": {"on_each_member's_sign": {"agree": 3, "disagree": 0}, "on_each_pair's_order": {"agree": 3, "disagree": 0}, "mean_difference": 0.0367, "mean_absolute_difference_as_percent_of_the_mean_size": 6.5, "mean_absolute_difference_in_changes_between_members_as_percent_of_their_mean_size": 6.0}}}]}